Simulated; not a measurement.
{"reaction": "[TaO(OH)₃(H₂O)₂] + C₂H₄O₃ ⇌ [Ta(C₂H₂O₃)(OH)₃(H₂O)] + 2 H₂O", "what": "Exchange of hydroxide, oxide or water for C₂H₄O₃, to give Ta(V) with 1 × glycolate, at a net charge of 0", "ligand": {"name": "glycolate", "as_a_neutral_molecule": "C₂H₄O₃", "SMILES_without_its_movable_protons,_and_with_its_donors_numbered": "[O-:1]CC([O-:2])=[O:3]"}, "about": "An equilibrium in water at 25 °C and infinite dilution, of the sort that decides what wet etches, cleans and polishes dissolve and keep in solution. A complex here has one central atom, and is given in its lowest form found, with whatever number of bound waters that has. Ions and ligands are crossed to fill series, so many of these species would really precipitate, polymerise or react further, or form too slowly to be seen, and none of that is considered.", "series": ["Exchange of hydroxide, oxide or water for C₂H₄O₃, to give M(V) with 1 × glycolate, at a net charge of 0", "Exchange of hydroxide, oxide or water for L, with a charge of 0, to give Ta(V) with 1 × L, at a net charge of 0", "Exchange of hydroxide, oxide or water for C₂H₄O₃, to give Ta(V) with n × glycolate, at a net charge of 0", "Exchange of hydroxide, oxide or water for C₂H₄O₃, to give Ta(V) with 1 × glycolate, at a net charge of q"], "method": {"solvent": "There are two models of the water, both inside a continuum. The fuller one gives each solute 12 explicit outer waters, beyond any that are bound to its centre. The other has no outer waters. The continuum has no hydrogen bonds, and hydrates small or highly charged ions too weakly, so without outer waters a reaction that neutralises charge is often too favourable by many powers of ten.", "structures": "The learned potential OrbMol-v2, with a cheap continuum and corrections from DFT, searched the number of bound waters, the donors, the protons' places, the shape and the conformation. The lowest forms were then relaxed in B3LYP-D4 by PySCF, in C-PCM water with SMD's radii, with def2-SVP on H to F, def2-TZVP on heavier atoms (less the main groups' f functions), and diffuse functions on N, chalcogens and halogens. They were ranked by their free energy in ωB97M-V, the main method, less 8 kJ/mol for each bound water, which is our estimate of its gain from outer waters. The lowest was given outer waters, as were any close second and any likely form with one or two more bound waters, which may last only among outer ones. The lowest of those was then taken, by that method and the potential's vibrations, or by DFT's own where those were in doubt. It's used in every method. The model with no outer waters uses the form from which that cluster was begun, which needn't be its own lowest. Except under its clusters, a species is described below as it is with no outer waters.", "outer_waters": "The learned potential searched about 250 arrangements of the outer waters on that form, and B3LYP-D4 relaxed the whole of the likeliest cluster in which the solute keeps its protons and ligands. Its vibrations are from one-sided differences of DFT's forces, less the potential's estimate of their anharmonic error. A solute X has the chemical potential of X(H₂O)₁₂, less that of (H₂O)₁₂ at a twelfth of the liquid's concentration. One minimum so stands for the liquid's many arrangements. Bound waters may come off as it relaxes, which leaves more than 12 outer ones, and those further ones are subtracted at water's own chemical potential. The solute's conformation isn't searched again among the waters, so it may keep an inner hydrogen bond that they would really open. A free ligand, or an ion with only water's ligands, usually has the mean of two or three independent searches. Any CCSD(T) value with outer waters is ωB97M-V's, plus what CCSD(T) changes in the reaction without them, in which each proton is for this counted as H₃O⁺ less H₂O. There is none if a species has another form among the waters.", "free_energies": "All methods share the terms for nuclear motion: a rigid rotor with B3LYP-D4's unscaled harmonic vibrations, from differences of its forces, with Grimme's free-rotor entropy for modes under about 100 cm⁻¹. Small imaginary wavenumbers, which waters' nearly free turns often give, count as real. The terms include the spin's multiplicity and the symmetry number, which for a complex and its clusters is that of its donors on the nearest ideal polyhedron, halved if it's chiral and its ligand isn't. A linear complex has the whole molecule's, if that is larger. Other forms, conformers and orbital degeneracy aren't counted. Solutes are at 1 mol/L, and water is the pure liquid.", "stand_ins": "So it searched again, with a closed-shell element standing in for the centre, for the outer waters of [TaO(OH)₃(H₂O)₂], and for the outer waters of [Ta(C₂H₂O₃)(OH)₃(H₂O)]. DFT relaxed both results with the real element, and the second was taken if it was clearly lower or a new form.", "energies": "Final energies are single points by PySCF, in the def2-TZVPD basis with density fitting, in SMD's continuum of water at 25 °C, with SMD18's radii for Br and I and at least 2 Å for each metal. Elements past Kr have def2's scalar-relativistic core potentials, and there is no other relativity, no spin–orbit coupling and no counterpoise correction. The second continuum is C-PCM, with 1.2 times the van der Waals radii (1.32 Å for H, and at least 2.4 Å for metals) and no surface tensions. The values in a vacuum are on the same structures. There most ions with two or more negative charges don't bind their last electrons, which only the basis holds in. CCSD(T) is a composite estimate of its basis limit in a vacuum, with ωB97M-V's solvation energy added: Hartree–Fock in quadruple zeta, MP2's correlation extrapolated from triple and quadruple zeta (both by PySCF), and Psi4's DLPNO-CCSD(T) less its local MP2 in triple zeta, with its normal cut-offs, but for a tight one on pairs and looser ones on triples. The bases are jun-cc-pV(n+d)Z for H, B to F and Al to Cl, cc-pwCVnZ for the d block, and aug-cc-pwCVnZ less its highest diffuse shell for the heavier p block, with core potentials from Cu on. The d block's outer cores and the heavier p block's d shells are correlated, and other cores are frozen. On 14 small reactions of ours, the local approximation was 0.014 eV (0.6% of their mean size) from canonical CCSD(T) on average, and at most 0.04 eV (3%), and bound every complex a little too weakly. The local approximation can err more for a metal's oxo ions than for other species. On seven such reactions it was within 0.04 eV of canonical CCSD(T) for four, and off by 1.0, 2.2 and 2.3 powers of ten for the rest, the last being for HMnO₄'s pKa with no outer waters, which it puts at −2.0 against the canonical −4.3 (about 50% off).", "water": "With outer waters, a water molecule's chemical potential is the step from (H₂O)₁₂ to (H₂O)₁₃, by the means of about 16 searches of each. Without them, it's that of one molecule in the continuum, at 55.34 mol/L.", "properties": "Charges, spins and Wiberg's bond orders are of ωB97M-V's orbitals in SMD, in intrinsic atomic orbitals that are built on the free atoms' Hartree–Fock orbitals. The frontier levels are that calculation's too, where the lowest empty one is often a diffuse state, and the dipole is about the centre of mass.", "tests": "Of 464 species that were searched again with twice the starts, 13 came out over 14 kJ/mol lower with outer waters, which is 2.5 powers of ten in a constant, and 13 as much higher. The largest fall was 25 kJ/mol. Of 925 searches of outer waters on ions that had several, 1 ended over 25 kJ/mol above their middle one, or the lower of two. Such a stray is left out, but wouldn't be noticed in a complex with a ligand, which nearly always has only one. In 189 reactions with no outer waters, ωB97M-V/def2-QZVPPD was 2.9 kJ/mol from the main method on average (4.2% of their free energies' mean size). In 189 reactions with no outer waters, ωB97M-V by Psi4 was 0.9 kJ/mol from the main method on average (1.3% of their free energies' mean size).", "runs": "The runs below include those on rival forms, whose warnings needn't apply to the forms that are used."}, "results": [{"model": "with 12 outer waters", "equation": "[TaO(OH)₃(H₂O)₂] + C₂H₄O₃ ⇌ [Ta(C₂H₂O₃)(OH)₃(H₂O)] + 2 H₂O", "known_error": "We found too few measured constants of this sort to check it. As a rough guide, this is the check of our binding constants. Against 553 binding constants that were measured, or follow from measured constants, ωB97M-V's values with 12 outer waters were 2.5 powers of ten off on average (50% of their mean size), with a mean error of +1.8.", "scatter": "Independent searches of one solute's outer waters scatter by about 6 kJ/mol, which here is a standard deviation of about 1.4 in the value.", "log₁₀ K of exchange": {"ωB97M-V": 6.2, "PBE0-D3(BJ)": 7.5, "r²SCAN-D4": 6.7}}, {"model": "with no outer waters", "equation": "[TaO(OH)₃(H₂O)₂] + C₂H₄O₃ ⇌ [Ta(C₂H₂O₃)(OH)₃(H₂O)] + 2 H₂O", "known_error": "We found too few measured constants of this sort to check it. As a rough guide, this is the check of our binding constants. Against 553 binding constants that were measured, or follow from measured constants, ωB97M-V's values with no outer waters were 9.3 powers of ten off on average (185% of their mean size), with a mean error of +9.3.", "log₁₀ K of exchange": {"ωB97M-V": 10.2, "PBE0-D3(BJ)": 10.5, "r²SCAN-D4": 10.4, "LC-ωPBE-D3(BJ)": 11.2}, "in_another_continuum": {"ωB97M-V in C-PCM": 11.6}}], "free_energy's_parts_kJ_per_mol": {"ωB97M-V energy in a vacuum": -126.6, "ωB97M-V SMD solvation": 84.6, "B3LYP-D4 nuclear motion, with spin and symmetry": -16.4, "total with no outer waters": -58.5, "ωB97M-V change to the model with outer waters": 23.0, "total with 12 outer waters": -35.5}, "species": [{"species": "[TaO(OH)₃(H₂O)₂]", "spin": "singlet", "coordination_number": 6, "shape": "distorted octahedral", "opposite_each_other": ["H₂O and O", "H₂O and OH", "OH and OH"], "bonds_to_the_centre": [{"donor": "O", "B3LYP-D4_lengths_Å": [1.771], "ωB97M-V_bond_orders": [1.7]}, {"donor": "OH", "B3LYP-D4_lengths_Å": [1.96, 1.98, 1.981], "ωB97M-V_bond_orders": [0.83, 0.78, 0.77]}, {"donor": "H₂O", "B3LYP-D4_lengths_Å": [2.268, 2.445], "ωB97M-V_bond_orders": [0.3, 0.19]}], "ωB97M-V_charges_e": {"Ta": 1.89, "OH, on average": -0.46, "H₂O, on average": 0.16, "O": -0.81}, "most_positive_proton": {"on": "O", "ωB97M-V_charge_e": 0.441, "B3LYP-D4_bond_length_Å": 0.971}, "ωB97M-V_levels_eV": {"highest filled": -10.552, "lowest empty": 0.612}, "ωB97M-V_dipole_D": 18.75, "ωB97M-V_SMD_solvation_energy_kJ_per_mol": -246.6, "CCSD_T1_diagnostic": 0.0189, "B3LYP-D4_zero_point_energy_kJ_per_mol": 237.2, "symmetry_number": 1, "searched": {"relaxations by the learned potential": 264, "constitutions ranked by DFT": 14, "forms that DFT began to relax": 7}, "other_forms": [{"form": "[Ta(OH)₅(H₂O)]", "spin": "singlet", "shape": "octahedral", "donors": {"OH": 5, "H₂O": 1}, "free_energy_above_it_with_no_outer_waters_kJ_per_mol": {"ωB97M-V": -6.3, "PBE0-D3(BJ)": -4.6, "r²SCAN-D4": -7.1, "LC-ωPBE-D3(BJ)": -8.1}}, {"form": "[Ta(OH)₅]", "spin": "singlet", "shape": "trigonal bipyramidal", "donors": {"OH": 5}, "free_energy_above_it_with_no_outer_waters_kJ_per_mol": {"ωB97M-V": 4.1, "PBE0-D3(BJ)": -0.4, "r²SCAN-D4": 3.8, "LC-ωPBE-D3(BJ)": -0.5}}], "forms_compared_with_outer_waters": {"about": "Each is from its own search, and as DFT left it. Their free energies are by ωB97M-V and the learned potential's vibrations, and are unsure by about 10 kJ/mol. ", "forms": [{"form": "[TaO(OH)₃(H₂O)₂]", "spin": "singlet", "shape": "octahedral", "donors": {"OH": 3, "H₂O": 2, "O": 1}, "free_energy_kJ_per_mol": 0}, {"form": "[Ta(OH)₅(H₂O)]", "spin": "singlet", "shape": "octahedral", "donors": {"OH": 5, "H₂O": 1}, "free_energy_kJ_per_mol": 1}]}, "its_clusters_with_outer_waters": [{"hydrogen_bonds_given_to_the_outer_waters": 6, "hydrogen_bonds_taken_from_them": 4, "ωB97M-V_charge_on_them_e": 0.1, "B3LYP-D4_bonds_to_the_centre_Å": {"O": [1.796], "OH": [1.96, 1.962, 2.007], "H₂O": [2.196, 2.381]}, "ωB97M-V_chemical_potential_less_that_with_no_outer_waters_kJ_per_mol": -24.8}, {"hydrogen_bonds_given_to_the_outer_waters": 7, "hydrogen_bonds_taken_from_them": 6, "ωB97M-V_charge_on_them_e": 0.1, "B3LYP-D4_bonds_to_the_centre_Å": {"O": [1.787], "OH": [1.928, 1.988, 2.009], "H₂O": [2.242, 2.423]}, "ωB97M-V_chemical_potential_less_that_with_no_outer_waters_kJ_per_mol": -14.5}]}, {"species": "C₂H₄O₃", "spin": "singlet", "the_ligands'_movable_protons_are_on": {"alcohol O": 1, "carboxyl O": 1}, "most_positive_proton": {"on": "O", "ωB97M-V_charge_e": 0.424, "B3LYP-D4_bond_length_Å": 0.982}, "ωB97M-V_most_negative_donor's_charge_e": -0.62, "ωB97M-V_levels_eV": {"highest filled": -10.455, "lowest empty": 0.948}, "ωB97M-V_dipole_D": 5.84, "ωB97M-V_SMD_solvation_energy_kJ_per_mol": -55.4, "CCSD_T1_diagnostic": 0.0144, "B3LYP-D4_zero_point_energy_kJ_per_mol": 174.5, "symmetry_number": 1, "searched": {"relaxations by the learned potential": 132, "constitutions ranked by DFT": 1, "forms that DFT began to relax": 4}, "its_clusters_with_outer_waters": [{"hydrogen_bonds_given_to_the_outer_waters": 2, "hydrogen_bonds_taken_from_them": 3, "ωB97M-V_charge_on_them_e": 0.04, "ωB97M-V_chemical_potential_less_that_with_no_outer_waters_kJ_per_mol": 9.9}, {"hydrogen_bonds_given_to_the_outer_waters": 2, "hydrogen_bonds_taken_from_them": 3, "ωB97M-V_charge_on_them_e": 0.03, "ωB97M-V_chemical_potential_less_that_with_no_outer_waters_kJ_per_mol": 11.9}, {"hydrogen_bonds_given_to_the_outer_waters": 2, "hydrogen_bonds_taken_from_them": 4, "ωB97M-V_charge_on_them_e": 0.0, "ωB97M-V_chemical_potential_less_that_with_no_outer_waters_kJ_per_mol": 14.1}]}, {"species": "[Ta(C₂H₂O₃)(OH)₃(H₂O)]", "spin": "singlet", "coordination_number": 6, "shape": "distorted octahedral", "opposite_each_other": ["H₂O and OH", "OH and alcohol O of C₂H₂O₃", "OH and carboxyl O of C₂H₂O₃"], "bonds_to_the_centre": [{"donor": "alcohol O of C₂H₂O₃", "B3LYP-D4_lengths_Å": [1.95], "ωB97M-V_bond_orders": [0.85]}, {"donor": "carboxyl O of C₂H₂O₃", "B3LYP-D4_lengths_Å": [2.123], "ωB97M-V_bond_orders": [0.48]}, {"donor": "OH", "B3LYP-D4_lengths_Å": [1.915, 1.929, 1.93], "ωB97M-V_bond_orders": [0.97, 0.92, 0.92]}, {"donor": "H₂O", "B3LYP-D4_lengths_Å": [2.299], "ωB97M-V_bond_orders": [0.28]}], "ωB97M-V_charges_e": {"Ta": 1.99, "C₂H₂O₃": -1.07, "OH, on average": -0.37, "H₂O": 0.18}, "most_positive_proton": {"on": "O", "ωB97M-V_charge_e": 0.442, "B3LYP-D4_bond_length_Å": 0.972}, "ωB97M-V_levels_eV": {"highest filled": -10.156, "lowest empty": 0.698}, "ωB97M-V_dipole_D": 10.25, "ωB97M-V_SMD_solvation_energy_kJ_per_mol": -155.9, "CCSD_T1_diagnostic": 0.0184, "B3LYP-D4_zero_point_energy_kJ_per_mol": 282.2, "symmetry_number": 0.5, "searched": {"relaxations by the learned potential": 176, "constitutions ranked by DFT": 32, "forms that DFT began to relax": 9}, "B3LYP-D4_harmonic_wavenumbers_cm⁻¹": "72 91 103 138 145 160 175 186 211 224 237 255 270 292 294 310 382 392 460 500 532 554 563 576 605 642 649 681 732 932 1015 1120 1233 1311 1344 1421 1573 1690 3036 3089 3739 3792 3815 3816 3822", "B3LYP-D4_atoms_Å": "Ta 0.000 0.000 0.000; O -0.080 -0.239 1.934; C -1.235 -0.623 2.633; C -2.393 -0.715 1.643; O -2.028 -0.473 0.415; O -3.540 -0.991 1.984; H -1.101 -1.606 3.118; H -1.485 0.112 3.417; O 1.921 -0.086 -0.155; O 0.154 -2.293 0.052; O -0.538 -0.333 -1.823; O -0.156 1.907 -0.079; H -0.051 2.483 0.695; H -1.334 -0.780 -2.144; H 0.634 -2.678 0.805; H 2.491 -0.857 -0.018; H 0.507 -2.723 -0.744", "its_clusters_with_outer_waters": [{"hydrogen_bonds_given_to_the_outer_waters": 5, "hydrogen_bonds_taken_from_them": 5, "ωB97M-V_charge_on_them_e": 0.17, "B3LYP-D4_bonds_to_the_centre_Å": {"alcohol O of C₂H₂O₃": [1.984], "carboxyl O of C₂H₂O₃": [2.11], "OH": [1.886, 1.931, 1.95], "H₂O": [2.298]}, "ωB97M-V_chemical_potential_less_that_with_no_outer_waters_kJ_per_mol": -2.7}], "the_first_cluster's_B3LYP-D4_atoms_Å": "Ta 0.000 0.000 0.000; O -0.124 -0.351 1.949; C -1.122 -1.159 2.516; C -2.112 -1.558 1.427; O -1.773 -1.118 0.247; O -3.118 -2.226 1.652; H -0.696 -2.078 2.955; H -1.663 -0.621 3.314; O 1.843 0.632 0.064; O 0.997 -2.070 0.025; O -0.216 -0.442 -1.867; O -0.732 1.737 -0.036; H -0.460 2.495 -0.650; H -0.689 -1.233 -2.248; H 1.445 -2.225 0.895; H 2.656 0.088 0.235; H 1.713 -2.179 -0.663; O -0.806 -4.116 -0.620; H -0.147 -3.456 -0.311; H -0.294 -4.920 -0.799; O -1.488 -2.610 -2.807; H -1.272 -3.256 -2.089; H -1.079 -2.971 -3.607; O 4.024 -0.889 0.493; H 4.889 -0.460 0.416; H 3.904 -1.429 -0.323; O 1.202 5.051 0.588; H 1.721 4.296 0.958; H 1.856 5.739 0.395; O 2.243 -1.840 2.468; H 1.559 -1.141 2.503; H 2.986 -1.442 1.970; O 2.565 2.834 1.528; H 3.490 2.968 1.266; H 2.258 2.078 0.969; O 2.600 1.440 3.977; H 2.640 0.508 3.716; H 2.592 1.934 3.126; O 3.039 -2.171 -1.711; H 3.280 -2.984 -2.181; H 2.797 -1.499 -2.406; O 0.176 3.664 -1.558; H 0.524 4.264 -0.853; H 0.982 3.202 -1.890; O 2.107 -0.277 -3.388; H 1.234 -0.314 -2.932; H 2.448 0.606 -3.132; O 2.494 2.216 -2.132; H 2.314 1.677 -1.328; H 3.214 2.833 -1.867; O 4.390 4.065 -1.293; H 5.112 3.684 -0.767; H 3.926 4.651 -0.674"}], "run_times": ["a search by a learned potential (OrbMol-v2, with a cheap continuum), with single points by B3LYP-D4 in C-PCM water in PySCF, 3 runs (3 to 14 atoms): 18 to 81 s each on 8 vCPUs (AMD EPYC, Intel Xeon).", "relaxation of the likeliest forms by B3LYP-D4 in C-PCM water, in PySCF, 2 runs (14 to 20 atoms): 387 to 619 s each on 8 vCPUs (AMD EPYC).", "a search by a learned potential (OrbMol-v2, with a cheap continuum), with single points and forces by B3LYP-D4 in C-PCM water in PySCF, 2 runs (20 to 23 atoms): 181 to 703 s each on 8 vCPUs (AMD EPYC).", "relaxation of the likeliest forms by B3LYP-D4 in C-PCM water, in PySCF, 3 runs (3 to 11 atoms): 17 to 101 s each on 4 vCPUs (AMD EPYC, Intel Xeon).", "vibrations by B3LYP-D4 in C-PCM water, in PySCF, 3 runs (3 to 11 atoms): 5 to 230 s each on 4 vCPUs (AMD EPYC, Intel Xeon).", "def2-TZVPD single points in PySCF, in four functionals in SMD water, and in ωB97M-V also in C-PCM and a vacuum, 14 runs (3 to 20 atoms): 11 to 916 s each on 4 vCPUs (AMD EPYC).", "vibrations by B3LYP-D4 in C-PCM water, in PySCF, 3 runs (14 to 17 atoms): 143 to 267 s each on 16 vCPUs (AMD EPYC).", "a search for forms with more bound waters by a learned potential (OrbMol-v2, with a cheap continuum), with single points by B3LYP-D4 in C-PCM water in PySCF, 2 runs (17 to 20 atoms): 41 to 50 s each on 8 vCPUs (AMD EPYC).", "a search of outer waters by a learned potential (OrbMol-v2, with a cheap continuum), 8 runs (45 to 53 atoms): 566 to 1,070 s each on 32 vCPUs (AMD EPYC, Intel Xeon).", "relaxation with outer waters by B3LYP-D4 in C-PCM water, in PySCF, 13 runs (45 to 53 atoms): 409 to 1,411 s each on 16 vCPUs (AMD EPYC, Intel Xeon).", "a search of outer waters by a learned potential (OrbMol-v2, with a cheap continuum), with a closed-shell stand-in for the centre, 5 runs (50 to 53 atoms): 758 to 1,269 s each on 32 vCPUs (AMD EPYC, Intel Xeon).", "def2-TZVPD single points in PySCF, in three functionals in SMD water, 7 runs (45 to 50 atoms): 509 to 1,145 s each on 16 vCPUs (AMD EPYC, Intel Xeon).", "vibrations with outer waters by B3LYP-D4 in C-PCM water, in PySCF, 9 runs (45 to 53 atoms): 1,331 to 4,014 s each on 32 vCPUs (AMD EPYC, Intel Xeon).", "def2-TZVPD single points in PySCF, in three functionals in SMD water (53 atoms): 725 s on 32 vCPUs (AMD EPYC)."]}